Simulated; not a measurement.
{"step": "SiCl2OC(CH3)(CHC(CH3)(O))* → SiClOC(CH3)(CHC(CH3)(O))* + Cl*", "face": "CoSi₂(110)", "about": "Part of a network of reactions for the thermal atomic layer deposition of CoSi2 on itself. The slab was cut from the crystal at rev-vdW-DF2's lattice (a = 5.349 Å), and is 7.6 Å thick, with its lowest 60% of atoms held and Co and Si outermost. In rev-vdW-DF2 its surface energy is 16% above that of the lowest face that was tried, (111), at chemical potentials midway between those of the film's equilibria with its two neighbouring solids. In rev-vdW-DF2's tests of this slab with Cl, CO and an adatom, a finer k-mesh than the energies' moved an energy of adsorption by up to 0.03 eV (1.8%), a wider cell (where the site was the same) by 0.02 eV (1.3%), and more held layers by 0.03 eV (1.8%), where the percentages are of those energies' mean size.", "method": "Plane-wave PAW DFT in our DFT code. rev-vdW-DF2 made the structures and vibrations, from starts that learned potentials proposed, and r²SCAN+rVV10, optB88-vdW and RPBE are single points on those structures. optB88-vdW is close kin to rev-vdW-DF2, so their agreement shows little, and RPBE has no dispersion, so it binds large fragments too weakly. A star marks what is adsorbed. Each fragment is alone in its cell on a clean face, where a film that grows is crowded and rough. Energies are electronic, with no zero-point energy unless they say so. The slab is Co40Si80, with its lowest 72 atoms held, in a cell of 1.62 nm² by 25 Å, with a dipole correction. Its k-mesh is 2×2 shifted for structures and 2×2 shifted for energies, which are extrapolated from a Gaussian smearing of 0.2 eV. Each energy had a search for lower electronic states. rev-vdW-DF2's also tested for a magnet, and the other methods have spin only where it found one. Wavenumbers are with the slab held still, so by the reduced mass the stretch of a bond to one of its atoms is too low, by up to about half where that atom is much the lighter. Reactants and products are each at their lowest found, and apart, from runs that aren't among those timed here. Atoms count as bonded within 1.22 times the sum of their covalent radii plus 0.1 Å, and hollows of different stacking aren't told apart.", "search": "The learned potential PET-MAD began 18 scans and 40 guesses with the bonds half made, and refined the lowest, which it also tried at 24 other places. Another learned potential climbed from 32 copies of the lowest tops. DFT tried 4 of the lowest paths, and a lower one may exist. Moves between sites and conformers are taken to be faster than the step. One calculator jumped between all these structures, which is the likely cause of any warning on its trajectory's energy.", "known_errors": ["Against 15 barriers of small molecules on Ru, Rh, Ir and NiAl, derived from measurements (three are those of functionals that match molecular beams, one of them RPBE), the mean absolute error was 0.41 eV (46% of the mean size) in rev-vdW-DF2, 0.50 (55%) in r²SCAN+rVV10, 0.35 (39%) in optB88-vdW and 0.16 (18%) in RPBE. On average rev-vdW-DF2 put the 7 from the gas 0.56 eV (77%) too low, the 5 splittings on the surface 0.29 eV (31%) too low and the 3 recombinations 0.28 eV (22%) too high. In rev-vdW-DF2, 29 differences between them of over 0.2 eV (0.87 on average) were 58% off, and 86% had the right sign. So rev-vdW-DF2 missed our pass mark (0.2 eV and 25%, with differences under 50% off and 85% right in sign). RPBE met it. Trends between faces are barely tested. No measured case had a halogen, a precursor or a large ligand, or was on Mo or a silicide.", "A random 162 steps were searched again on PET-MAD alone, about three times as hard and from another seed. In rev-vdW-DF2 its top was over 0.1 eV lower (about 14% of a typical barrier) in 24, and that much higher in 11. Only 10 of the lower ones were converged saddles that lead to the products, and those were at most 0.5 eV lower.", "As a test of the program alone, VASP made r²SCAN+rVV10 single points on the same structures for 1099 steps of smaller fragments without spin. Its barriers differed from our DFT code's by a mean 0.004 eV (0.6% of their mean size), and by at most 0.03."], "outcome": "The top is a saddle that was converged on DFT's forces, with a negative curvature along its mode. DFT relaxations from its two sides gave the structures before and after it. Those could stop at 0.05 eV/Å, so either may be a shelf and no true minimum.", "top_above_the_reactants_eV": {"rev-vdW-DF2": 0.22, "r²SCAN+rVV10": 0.27, "optB88-vdW": 0.22, "RPBE": 0.25, "range": "0.05 eV, 21% of their mean size (0.05 eV without RPBE)"}, "reaction_energy_eV": {"rev-vdW-DF2": -0.03, "r²SCAN+rVV10": -0.02, "optB88-vdW": -0.03, "RPBE": -0.11, "range": "0.09 eV, of values near zero (0.01 eV without RPBE)", "signs": "too near zero to tell"}, "rates": {"about": "By transition-state theory, at kT/h over the highest in free energy of the top and the two sides, with no tunnelling, diffusion or count of equivalent paths. Where two fragments meet, a constant is per site, and is to be multiplied by both coverages. The adsorbate's atoms vibrate harmonically on a rigid slab, with imaginary modes and those under 50 cm⁻¹ raised to that, which understates the entropy of what is loosely bound.", "°C": [200, 300, 400], "forward": {"rev-vdW-DF2_zero_point_change_to_the_top_eV": 0.0, "rev-vdW-DF2_prefactor_over_the_top_at_300_°C_per_s": "4.0e+12", "log10_rate_constant_per_s": {"rev-vdW-DF2": [10.2, 10.6, 10.9], "r²SCAN+rVV10": [9.6, 10.2, 10.6], "optB88-vdW": [10.2, 10.6, 10.9], "RPBE": [9.8, 10.3, 10.7], "range": [0.6, 0.4, 0.3], "range_without_RPBE": [0.6, 0.4, 0.3]}}, "backward": {"rev-vdW-DF2_zero_point_change_to_the_top_eV": 0.0, "rev-vdW-DF2_prefactor_over_the_top_at_300_°C_per_s": "3.1e+12", "log10_rate_constant_per_s": {"rev-vdW-DF2": [9.9, 10.3, 10.7], "r²SCAN+rVV10": [9.4, 9.9, 10.3], "optB88-vdW": [9.9, 10.3, 10.7], "RPBE": [8.6, 9.3, 9.8], "range": [1.3, 1.0, 0.9], "range_without_RPBE": [0.5, 0.4, 0.4]}}}, "in_rev-vdW-DF2": {"apart": {"SiCl2OC(CH3)(CHC(CH3)(O))*": "C to 1 Co (×2); O to 1 Si (×2); C to 1 Si; Si to 1 Co and 1 Si", "SiClOC(CH3)(CHC(CH3)(O))*": "C to 1 Si; O to 1 Si; C to 1 Co (×2); Si to 1 Co and 1 Si", "Cl*": "Cl to 1 Co and 1 Si"}, "along_the_path": {"before": {"eV_against_the_top_on_the_structures_mesh": -0.2, "parting_Si15–Cl16_Å": 2.13, "bonded": "C to 1 Si; O to 1 Si; C to 1 Co (×2); Si to 1 Co and 1 Si"}, "top": {"eV_against_the_top_on_the_structures_mesh": 0.0, "parting_Si15–Cl16_Å": 2.51, "bonded": "C to 1 Si; O to 1 Si; C to 1 Co (×2); Si to 1 Co and 1 Si; Cl to 1 Si"}, "after": {"eV_against_the_top_on_the_structures_mesh": -0.17, "parting_Si15–Cl16_Å": 3.5, "bonded": "C to 1 Si; O to 1 Si; C to 1 Co (×2); Si to 1 Co and 1 Si; Cl to 1 Si"}}, "at_the_top": {"bonds_to_the_slab_Å": {"C5–Si(s)": [1.93], "O6–Si(s)": [1.69], "C7–Co(s)": [2.18], "C9–Co(s)": [2.25], "Si15–Co(s)": [2.21], "Si15–Si(s)": [2.72], "Cl16–Si(s)": [2.45]}, "own_bonds_Å": {"C1–C5": 1.52, "C5–O6": 1.45, "C5–C7": 1.53, "C7–C9": 1.41, "C9–C10": 1.5, "C9–O14": 1.39, "O14–Si15": 1.67, "Si15–Cl16": 2.51, "Si15–Cl17": 2.07}, "bader_charge_e": -1.71, "bader_charges_e": {"C1": 0.04, "C5": -0.1, "O6": -1.29, "C7": -0.14, "C9": 0.44, "C10": 0.05, "O14": -1.35, "Si15": 1.83, "Cl16": -0.64, "Cl17": -0.72}, "work_function_eV": {"clean": 5.1, "with_it": 4.98}, "d_band_centre_of_the_bonded_atoms_when_clean_eV": -1.15, "largest_move_of_a_slab_atom_Å": 0.35, "wavenumbers_cm-1": "107i 60 82 101 113 132 140 151 173 192 196 205 226 243 259 273 316 344 397 438 440 479 544 579 649 700 791 850 870 950 997 1010 1027 1067 1119 1155 1289 1350 1360 1385 1408 1427 1434 1445 2929 2935 3004 3008 3031 3059 3059", "structure_Å": "C1 0.00 0.00 2.80; H2 0.96 0.50 2.61; H3 0.06 -0.57 3.74; H4 -0.77 0.78 2.90; C5 -0.29 -0.94 1.64; O6 0.84 -1.82 1.49; C7 -1.56 -1.80 1.73; H8 -1.27 -2.85 1.66; C9 -2.82 -1.58 2.33; C10 -3.28 -0.38 3.10; H11 -3.03 -0.52 4.17; H12 -2.83 0.55 2.75; H13 -4.38 -0.28 3.02; O14 -3.51 -2.70 2.77; Si15 -4.05 -4.11 2.08; Cl16 -1.79 -5.20 2.08; Cl17 -4.70 -5.16 3.74; Si(s) -0.72 -0.20 -0.09; Si(s) 1.59 -2.02 -0.02; Co(s) -2.89 -1.21 0.11; Co(s) -5.01 -4.21 0.09; Si(s) -3.01 -3.37 -0.33; Si(s) -0.63 -5.22 -0.08"}}, "notes": ["Whatever has over nine atoms other than H is in a wider cell than the rest. Each energy is taken against its own cell's clean slab."], "run_times": ["a search for a fragment's poses with the learned potential PET-MAD (137 atoms): 2,009 s on 16 vCPUs (AMD EPYC).", "a search for a step's saddles with the learned potential PET-MAD (137 atoms): 1,399 s on 16 vCPUs (Intel Xeon).", "rev-vdW-DF2 search for a saddle and its ends in our DFT code, with the learned potential PET-MAD choosing the steps, 2 runs (137 atoms): 1,096 to 1,715 s each on 16 vCPUs (Intel Xeon).", "rev-vdW-DF2 relaxation of a slab in our DFT code (120 atoms): 55 s on 16 vCPUs (AMD EPYC).", "rev-vdW-DF2 single point on a slab in our DFT code, with a search for lower electronic states, 3 runs (120 to 137 atoms): 35 to 640 s each on 16 vCPUs (AMD EPYC, Intel Xeon).", "r²SCAN+rVV10 single point on a slab in our DFT code, with a search for lower electronic states, 2 runs (120 to 137 atoms): 339 to 352 s each on 16 vCPUs (Intel Xeon).", "optB88-vdW single point on a slab in our DFT code, with a search for lower electronic states, 2 runs (120 to 137 atoms): 44 to 290 s each on 16 vCPUs (AMD EPYC, Intel Xeon).", "RPBE single point on a slab in our DFT code, with a search for lower electronic states, 2 runs (120 to 137 atoms): 92 to 123 s each on 16 vCPUs (Intel Xeon).", "searches for saddles and their ends with a learned potential, and not DFT (137 atoms): 19 s on one shared H100.", "rev-vdW-DF2 force constants of an adsorbate by finite differences in our DFT code, 3 runs (137 atoms): 1,021 to 1,922 s each on 16 vCPUs (AMD EPYC, Intel Xeon)."]}